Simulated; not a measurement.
{"subject": "Diffusion of P along the Σ3 (112)[1-10] symmetric tilt boundary of W (bcc)", "series": ["Solutes and the host's own atoms diffusing along the Σ3 (112)[1-10] symmetric tilt boundary of W (bcc), in which the moving element changes", "Diffusion of P along grain boundaries of W (bcc), in which the boundary changes", "Diffusion of P along the Σ3 (112)[1-10] symmetric tilt boundary of metals, in which the host changes"], "method": "Plane-wave PAW r²SCAN, at a cutoff of 330 eV, with no spin–orbit coupling, zero-point energy, tunnelling or entropy. The periodic cell has 120 sites and one defect, 9.0 Å from its images. Its size is fixed, as are the atoms at its second boundary, 13.0 Å away. The perfect crystal's cell has 128 sites, and meshes that are about as dense. A learned potential proposed the defect's forms and the hops between them, some of several atoms at once, within about 4.5 Å of the boundary. An optimiser of ours then relaxed on r²SCAN's forces the forms that might be lowest, and the forms and saddles of the lowest routes, aiming at 0.03 eV/Å, on 6 k-points and with a Gaussian smearing of 0.25 eV. Those runs had no spin. Hops in which atoms pass from site to site in a ring round the cell were left out. Each relaxed hop was traced from end to end, in steps that move no atom by more than about 1 Å, so a short one may have no points but its ends and its top. No frequencies were calculated. Each energy is a single point on 30 k-points, with a search for lower electronic states, extrapolated from a smearing of 0.15 eV. There the program solves a few k-points and interpolates to the rest, and the search's trials take a coarser mesh. The other methods are such single points on r²SCAN's deciding structures, on 30 k-points, scaled to their own volume of W: PBEsol (330 eV, lengths × 0.9952) and RPBE (330 eV, lengths × 1.0091). Lengths, charges and moments are r²SCAN's. A route is a chain of hops that carries P on without end, at least partly along the named direction, and its migration barrier is its highest point over that defect's lowest form. A guest and its vacancy or extra atom travel together, within about half the cell's width, so routes on which they part are left out. Each activation energy counts from the lowest state in its own cell, so where the boundary binds the mover it can have a higher one than the crystal and still carry more. An activation energy adds the cost of forming that defect from the lowest state of P in the same cell, with the host's atoms taken from or given to the perfect crystal.", "known_errors": "In random cases without a gap, a second search, twice as hard and on another potential, changed the easiest direction's value by 0.03 eV on average (2% of the mean value), and by over 0.1 eV in 4 of 32, and the other direction's by 0.02 eV on average (1% of the mean value), and by over 0.1 eV in 3 of 32. In tests, mostly of metals' grain boundaries, a new search in a cell of about twice the area changed the easiest direction's value by 0.15 eV on average (8% of the mean value), and by over 0.1 eV in 7 of 12, and the other direction's by 0.13 eV on average (6% of the mean value), and by over 0.1 eV in 3 of 11. One ordered boundary or interface at 0 K isn't a real one, which is more disordered and has many routes.", "lab_check": "This sort missed its lab check, of activation energies in metals. Differences between guests in one metal were off by 0.41 eV, or 148% of their measured size. Differences between metals' self-diffusion were off by 0.50 eV, or 54% of their measured size. Most guests' measurements are of the triple product, which includes segregation, and were compared with the route's top over the guest in the perfect crystal. The median of three of our higher-energy boundaries stood for a polycrystal. Each was taken in its easiest direction, though a real polycrystal needs the harder ones too.", "clean_boundary": {"method": "r²SCAN", "crystal": "bcc", "sigma": 3, "disorientation_deg": 60.0, "energy_J_m2": 0.831, "excess_volume_A": 0.09, "work_of_separation_J_m2": 6.65, "roomiest_hole_radius_A": 1.97, "roomiest_hole_radius_in_the_bulk_A": 1.77, "repeat_in_coincidence_cells": 1, "found_by": "A search of 3,727 trials on interatomic potentials, ranked by the learned PET-MAD, varied the grains' slide, the boundary's number of atoms and its repeat, at the crystal's composition. r²SCAN relaxed the lowest candidates, and this is the lowest of those that ended soundly, or the simplest that ties with it."}, "doubts": ["Some of these results are doubtful; see the notes after them."], "in_the_perfect_crystal": [{"defect": "P on a site", "searched": {"PET-MAD": {"starts": 5, "forms": 1}, "r²SCAN": {"forms": 1}}, "forms": [{"form": "A", "P": {"neighbours_A": {"W": [2.73, 2.73, 2.73, 2.73, 2.74, 2.74, 2.74, 2.74, 3.17, 3.17, 3.17, 3.17, 3.17, 3.17]}, "next_atom_beyond_those_A": 4.47, "Voronoi_volume_A3": 15.8, "from_the_nearest_W_site_A": 0.0, "Bader_charge_e": -0.93}, "over_the_lowest_form_eV": {"r²SCAN": 0.0}}], "lowest_form_over_the_lowest_state_of_P_here_eV": {"r²SCAN": 0.0, "PBEsol": 0.0, "RPBE": 0.0}}, {"defect": "P in place of W, with one W vacancy", "searched": {"PET-MAD": {"starts": 25, "forms": 5, "paths": 16}, "r²SCAN": {"forms": 2, "paths": 2, "further_tops_looked_at": 1}}, "forms": [{"form": "A", "P": {"neighbours_A": {"W": [2.55, 2.55, 2.56, 2.77, 2.78, 2.78, 3.06, 3.06, 3.07]}, "next_atom_beyond_those_A": 3.51, "Voronoi_volume_A3": 18.5, "from_the_nearest_W_site_A": 0.76, "Bader_charge_e": -0.84}, "emptiest_W_site_before_it_was_emptied": {"neighbours_A": {"W": [2.74, 2.74, 2.74, 2.74, 2.74, 2.74, 2.74, 2.74, 3.17, 3.17, 3.17, 3.17, 3.17, 3.17]}, "next_atom_beyond_those_A": 4.48, "Voronoi_volume_A3": 15.9}, "nearest_atom_to_that_site_now_A": 1.98, "P_to_that_A": 1.98, "over_the_lowest_form_eV": {"r²SCAN": 0.0}}, {"form": "B", "P": {"neighbours_A": {"W": [2.62, 2.62, 2.62, 2.62, 2.85, 2.85, 2.85, 2.85, 3.16, 3.16, 3.17, 3.17, 3.37]}, "next_atom_beyond_those_A": 4.31, "Voronoi_volume_A3": 16.2, "from_the_nearest_W_site_A": 0.2, "Bader_charge_e": -1.0}, "emptiest_W_site_before_it_was_emptied": {"neighbours_A": {"W": [2.74, 2.74, 2.74, 2.74, 2.74, 2.74, 2.74, 2.74, 3.17, 3.17, 3.17, 3.17, 3.17, 3.17]}, "next_atom_beyond_those_A": 4.48, "Voronoi_volume_A3": 15.9}, "nearest_atom_to_that_site_now_A": 2.71, "P_to_that_A": 2.97, "over_the_lowest_form_eV": {"r²SCAN": 0.35}}], "lowest_form_over_the_lowest_state_of_P_here_eV": {"r²SCAN": 2.92, "PBEsol": 2.92, "RPBE": 2.63}, "main_hops": [{"hop": 1, "between_forms": ["B", "B"], "atoms_that_move_A": [["P", 2.77]], "P_at_the_top": {"neighbours_A": {"W": [2.29, 2.29, 2.29, 2.29]}, "next_atom_beyond_those_A": 3.54, "Voronoi_volume_A3": 18.7, "Bader_charge_e": -0.77}, "top_over_its_two_ends_eV": {"r²SCAN": [0.85, 0.85]}, "top_over_the_lowest_form_eV": {"r²SCAN": 1.2}}, {"hop": 2, "between_forms": ["A", "B"], "atoms_that_move_A": [["W", 2.7]], "W_at_the_top": {"neighbours_A": {"P": [2.6], "W": [2.64, 2.64, 2.73, 2.74, 2.74]}, "next_atom_beyond_those_A": 3.16, "Voronoi_volume_A3": 19.4, "Bader_charge_e": 0.22}, "top_over_its_two_ends_eV": {"r²SCAN": [2.14, 1.8]}, "top_over_the_lowest_form_eV": {"r²SCAN": 2.14}}], "lowest_route_in_any_direction": {"hops_in_a_repeat": 5, "repeat_A": 3.17, "highest_hop": 2, "migration_barrier_eV": {"r²SCAN": 2.14, "PBEsol": 1.92, "RPBE": 1.93}}}, {"defect": "P as an interstitial, or on a site beside an interstitial W atom", "searched": {"PET-MAD": {"starts": 35, "forms": 1, "paths": 33}, "r²SCAN": {"forms": 1, "paths": 1, "further_tops_looked_at": 1}}, "forms": [{"form": "A", "P": {"neighbours_A": {"W": [2.13, 2.13, 2.32, 2.32, 2.32, 2.32]}, "next_atom_beyond_those_A": 3.57, "Voronoi_volume_A3": 11.4, "from_the_nearest_W_site_A": 1.58, "Bader_charge_e": -1.2}, "over_the_lowest_form_eV": {"r²SCAN": 0.0}}], "lowest_form_over_the_lowest_state_of_P_here_eV": {"r²SCAN": 4.43, "PBEsol": 4.66, "RPBE": 4.18}, "main_hops": [{"hop": 1, "between_forms": ["A", "A"], "atoms_that_move_A": [["P", 2.24]], "P_at_the_top": {"neighbours_A": {"W": [2.17, 2.18, 2.19, 2.2]}, "next_atom_beyond_those_A": 2.75, "Voronoi_volume_A3": 12.1, "Bader_charge_e": -1.01}, "top_over_its_two_ends_eV": {"r²SCAN": [0.47, 0.47]}, "top_over_the_lowest_form_eV": {"r²SCAN": 0.47}}], "lowest_route_in_any_direction": {"hops_in_a_repeat": 2, "repeat_A": 3.17, "highest_hop": 1, "migration_barrier_eV": {"r²SCAN": 0.47, "PBEsol": 0.39, "RPBE": 0.39}}}], "at_the_boundary": [{"defect": "P on a site", "searched": {"PET-MAD": {"starts": 20, "forms": 4}, "r²SCAN": {"forms": 2}}, "forms": [{"form": "A", "P": {"height_A": 1.48, "neighbours_A": {"W": [2.58, 2.64, 2.66, 2.69, 2.71, 2.76, 2.84, 2.86, 3.05, 3.11, 3.13, 3.27, 3.28]}, "next_atom_beyond_those_A": 3.96, "Voronoi_volume_A3": 15.7, "from_the_nearest_W_site_A": 0.11, "Bader_charge_e": -0.98}, "over_the_lowest_form_eV": {"r²SCAN": 0.0}}], "lowest_form_over_the_lowest_state_of_P_here_eV": {"r²SCAN": 0.0, "PBEsol": 0.0, "RPBE": 0.0}}, {"defect": "P in place of W, with one W vacancy", "searched": {"PET-MAD": {"starts": 111, "forms": 87, "paths": 1324}, "r²SCAN": {"forms": 15, "paths": 7, "further_tops_looked_at": 74}}, "forms": [{"form": "A", "P": {"height_A": 1.03, "neighbours_A": {"W": [2.55, 2.56, 2.58, 2.71, 2.72, 2.74, 2.89]}, "next_atom_beyond_those_A": 3.21, "Voronoi_volume_A3": 18.6, "from_the_nearest_W_site_A": 1.25, "Bader_charge_e": -0.9}, "emptiest_W_site_before_it_was_emptied": {"height_A": 1.37, "neighbours_A": {"W": [2.72, 2.73, 2.73, 2.74, 2.74, 2.74, 2.79, 2.79, 3.15, 3.16, 3.16, 3.19, 3.19]}, "next_atom_beyond_those_A": 3.88, "Voronoi_volume_A3": 16.2}, "nearest_atom_to_that_site_now_A": 1.58, "P_to_that_A": 1.58, "over_the_lowest_form_eV": {"r²SCAN": 0.0}}, {"form": "B", "P": {"height_A": 1.58, "neighbours_A": {"W": [2.58, 2.59, 2.6, 2.81, 2.82, 2.83, 2.88, 2.95, 3.04]}, "next_atom_beyond_those_A": 3.36, "Voronoi_volume_A3": 18.2, "from_the_nearest_W_site_A": 0.59, "Bader_charge_e": -0.91}, "emptiest_W_site_before_it_was_emptied": {"height_A": 2.63, "neighbours_A": {"W": [2.73, 2.73, 2.74, 2.74, 2.74, 2.75, 2.75, 2.78, 3.16, 3.16, 3.16, 3.16, 3.17, 3.21]}, "next_atom_beyond_those_A": 4.47, "Voronoi_volume_A3": 15.9}, "nearest_atom_to_that_site_now_A": 2.15, "P_to_that_A": 2.15, "over_the_lowest_form_eV": {"r²SCAN": 0.66}}, {"form": "C", "P": {"height_A": 2.36, "neighbours_A": {"W": [2.54, 2.61, 2.61, 2.69, 2.7, 2.83, 2.94, 3.05, 3.06]}, "next_atom_beyond_those_A": 3.59, "Voronoi_volume_A3": 18.4, "from_the_nearest_W_site_A": 1.28, "Bader_charge_e": -0.93}, "emptiest_W_site_before_it_was_emptied": {"height_A": 2.63, "neighbours_A": {"W": [2.73, 2.73, 2.74, 2.74, 2.74, 2.75, 2.75, 2.78, 3.16, 3.16, 3.16, 3.16, 3.17, 3.21]}, "next_atom_beyond_those_A": 4.47, "Voronoi_volume_A3": 15.9}, "nearest_atom_to_that_site_now_A": 1.52, "P_to_that_A": 1.52, "over_the_lowest_form_eV": {"r²SCAN": 0.74}}, {"form": "D", "P": {"height_A": 2.66, "neighbours_A": {"W": [2.6, 2.63, 2.64, 2.71, 2.73, 2.75, 2.84, 2.9, 3.03, 3.12, 3.18, 3.28, 3.38]}, "next_atom_beyond_those_A": 4.28, "Voronoi_volume_A3": 16.0, "from_the_nearest_W_site_A": 0.19, "Bader_charge_e": -1.02}, "emptiest_W_site_before_it_was_emptied": {"height_A": 1.37, "neighbours_A": {"W": [2.72, 2.73, 2.73, 2.74, 2.74, 2.74, 2.79, 2.79, 3.15, 3.16, 3.16, 3.19, 3.19]}, "next_atom_beyond_those_A": 3.88, "Voronoi_volume_A3": 16.2}, "nearest_atom_to_that_site_now_A": 2.57, "P_to_that_A": 3.02, "over_the_lowest_form_eV": {"r²SCAN": 1.15}}], "main_hops": [{"hop": 1, "between_forms": ["one that isn't listed", "B"], "atoms_that_move_A": [["W", 2.69]], "W_at_the_top": {"height_A": 2.51, "neighbours_A": {"P": [2.52], "W": [2.61, 2.61, 2.73, 2.77, 2.85, 2.86, 3.02]}, "next_atom_beyond_those_A": 3.22, "Voronoi_volume_A3": 18.1, "Bader_charge_e": 0.16}, "top_over_the_lowest_form_eV": {"r²SCAN": 2.34}}, {"hop": 2, "between_forms": ["D", "B"], "atoms_that_move_A": [["W", 2.57], ["P", 2.17]], "P_at_the_top": {"height_A": 2.62, "neighbours_A": {"W": [2.65, 2.65, 2.66, 2.69, 2.75, 2.8, 2.82, 2.83, 3.06, 3.1, 3.1, 3.24, 3.25]}, "next_atom_beyond_those_A": 4.34, "Voronoi_volume_A3": 16.1, "Bader_charge_e": -0.97}, "top_over_its_two_ends_eV": {"r²SCAN": [1.23, 1.72]}, "top_over_the_lowest_form_eV": {"r²SCAN": 2.38}}, {"hop": 3, "between_forms": ["C", "D"], "atoms_that_move_A": [["W", 2.62], ["P", 1.35]], "P_at_the_top": {"height_A": 2.73, "neighbours_A": {"W": [2.52, 2.53, 2.6, 2.71, 2.77, 2.78, 2.81, 2.87, 2.89, 3.1, 3.15]}, "next_atom_beyond_those_A": 3.36, "Voronoi_volume_A3": 15.5, "Bader_charge_e": -1.02}, "top_over_its_two_ends_eV": {"r²SCAN": [1.78, 1.37]}, "top_over_the_lowest_form_eV": {"r²SCAN": 2.52}}], "lowest_route_along_[1-10]": {"hops_in_a_repeat": 6, "repeat_A": {"[1-10]": 4.48, "[11-1]": 0.0}, "highest_hop": 3, "migration_barrier_eV": {"r²SCAN": 2.52, "PBEsol": 2.19, "RPBE": 2.23}}, "lowest_route_along_[11-1]": {"hops_in_a_repeat": 3, "repeat_A": {"[1-10]": 0.0, "[11-1]": 2.74}, "highest_hop": 2, "migration_barrier_eV": {"r²SCAN": 2.38, "PBEsol": 2.1, "RPBE": 2.13}}}, {"defect": "P as an interstitial, or on a site beside an interstitial W atom", "searched": {"PET-MAD": {"starts": 128, "forms": 24, "paths": 794}, "r²SCAN": {"forms": 8, "paths": 8, "further_tops_looked_at": 28}}, "forms": [{"form": "A", "P": {"height_A": 3.86, "neighbours_A": {"W": [2.2, 2.23, 2.23, 2.36, 2.36, 2.49]}, "next_atom_beyond_those_A": 2.99, "Voronoi_volume_A3": 11.8, "from_the_nearest_W_site_A": 1.45, "Bader_charge_e": -1.23}, "host_atoms_well_off_their_sites": 12, "over_the_lowest_form_eV": {"r²SCAN": 0.0}}, {"form": "B", "P": {"height_A": 0.0, "neighbours_A": {"W": [2.2, 2.23, 2.23, 2.36, 2.36, 2.49]}, "next_atom_beyond_those_A": 2.99, "Voronoi_volume_A3": 11.8, "from_the_nearest_W_site_A": 1.65, "Bader_charge_e": -1.23}, "over_the_lowest_form_eV": {"r²SCAN": 0.01}}, {"form": "C", "P": {"height_A": 3.85, "neighbours_A": {"W": [2.21, 2.21, 2.22, 2.23, 2.38, 2.39]}, "next_atom_beyond_those_A": 3.27, "Voronoi_volume_A3": 11.7, "from_the_nearest_W_site_A": 1.32, "Bader_charge_e": -1.28}, "host_atoms_well_off_their_sites": 11, "over_the_lowest_form_eV": {"r²SCAN": 0.54}}, {"form": "D", "P": {"height_A": 2.57, "neighbours_A": {"W": [2.2, 2.2, 2.26, 2.3, 2.44, 2.5]}, "next_atom_beyond_those_A": 2.96, "Voronoi_volume_A3": 11.8, "from_the_nearest_W_site_A": 1.43, "Bader_charge_e": -1.21}, "host_atoms_well_off_their_sites": 6, "over_the_lowest_form_eV": {"r²SCAN": 1.13}}], "main_hops": [{"hop": 1, "between_forms": ["C", "D"], "atoms_that_move_A": [["P", 2.29]], "P_at_the_top": {"height_A": 2.07, "neighbours_A": {"W": [2.16, 2.17, 2.31, 2.33, 2.35, 2.43]}, "next_atom_beyond_those_A": 3.15, "Voronoi_volume_A3": 11.9, "Bader_charge_e": -1.2}, "top_over_its_two_ends_eV": {"r²SCAN": [1.21, 0.63]}, "top_over_the_lowest_form_eV": {"r²SCAN": 1.76}}, {"hop": 2, "between_forms": ["A", "A"], "atoms_that_move_A": [["P", 2.74]], "P_at_the_top": {"height_A": 4.53, "neighbours_A": {"W": [2.15, 2.2, 2.24, 2.34, 2.42]}, "next_atom_beyond_those_A": 2.77, "Voronoi_volume_A3": 12.6, "Bader_charge_e": -1.07}, "top_over_its_two_ends_eV": {"r²SCAN": [1.97, 1.97]}, "top_over_the_lowest_form_eV": {"r²SCAN": 1.97}}], "lowest_route_along_[1-10]": {"highest_hop": 1, "migration_barrier_eV": {"r²SCAN": 1.76, "PBEsol": 1.71, "RPBE": 1.65}}, "lowest_route_along_[11-1]": {"highest_hop": 2, "migration_barrier_eV": {"r²SCAN": 1.97, "PBEsol": 1.89, "RPBE": 1.81}}}], "result": {"in the perfect crystal": {"carried_in_r²SCAN_by": "P as an interstitial, or on a site beside an interstitial W atom", "activation_energy_eV": {"r²SCAN": 4.9, "PBEsol": 4.85, "RPBE": 4.56}}, "along [1-10]": {"carried_in_r²SCAN_by": "P as an interstitial, or on a site beside an interstitial W atom", "activation_energy_eV": {"r²SCAN": 3.84, "PBEsol": 3.97, "RPBE": 3.59}}, "along [11-1]": {"carried_in_r²SCAN_by": "P as an interstitial, or on a site beside an interstitial W atom", "activation_energy_eV": {"r²SCAN": 4.05, "PBEsol": 4.15, "RPBE": 3.75}}, "segregation_energy_eV_negative_if_bound": {"r²SCAN": -0.73, "PBEsol": -0.58, "RPBE": -0.61}, "easiest_top_over_the_lowest_state_in_the_perfect_crystal_eV": {"r²SCAN": 3.11, "PBEsol": 3.39, "RPBE": 2.98}, "easiest_direction_less_the_perfect_crystal_eV": {"r²SCAN": -1.06, "PBEsol": -0.87, "RPBE": -0.97}, "agreement": "The methods agree on the sign. In r²SCAN, PBEsol and RPBE the activation energy is lower along the boundary. They span 0.19 eV, or 18% of the largest.", "with_the_segregation_energy_counted": {"about": "That difference plus the segregation energy is the change in the activation energy of the flux of P, while it's dilute and in equilibrium with the perfect crystal. A strongly bound one soon fills its sites, and then gains less.", "easiest_direction_less_the_perfect_crystal_eV": {"r²SCAN": -1.79, "PBEsol": -1.45, "RPBE": -1.58}, "agreement": "The methods agree on the sign. In r²SCAN, PBEsol and RPBE that flux has a lower activation energy along the boundary. They span 0.34 eV, or 19% of the largest."}, "log10_rates": {"about": "The common logarithm of (kT/h) exp(−E/kT), per second, with that activation energy as E. The prefactor is assumed, and entropies and correlation are left out, so it may be off by a few powers of ten.", "at_100_C": {"easiest direction": {"r²SCAN": -39.0, "PBEsol": -40.7, "RPBE": -35.6, "spread": 5.1}, "perfect crystal": {"r²SCAN": -53.3, "PBEsol": -52.6, "RPBE": -48.7, "spread": 4.6}}, "at_400_C": {"easiest direction": {"r²SCAN": -15.6, "PBEsol": -16.6, "RPBE": -13.7, "spread": 2.9}, "perfect crystal": {"r²SCAN": -23.5, "PBEsol": -23.2, "RPBE": -21.0, "spread": 2.5}}}}, "structures": {"of": "P as an interstitial, or on a site beside an interstitial W atom, at the boundary, relaxed in r²SCAN", "cell_A": [[8.9633, 0.0, 0.0], [4.4816, 8.2333, 0.0], [0.0, 0.0, 26.0521]], "boundary_at_z_A": 13.03, "symbols": "W W W W W W W W W W W W W W W W W W W W W W W W W W W W W W W W W W W W W W W W W W W W W W W W W W W W W W W W W W W W W W W W W W W W W W W W W W W W W W W W W W W W W W W W W W W W W W W W W W W W W W W W W W W W W W W W W W W W W W W W P", "lowest_form_A": [[0.0, 0.48, 0.0], [2.24, 2.29, 1.37], [2.24, 2.29, 24.68], [4.48, 0.48, 0.0], [6.72, 2.29, 1.37], [6.72, 2.29, 24.68], [4.48, 3.22, 0.0], [6.72, 5.03, 1.37], [6.72, 5.03, 24.68], [4.48, 5.97, 0.0], [6.72, 7.78, 1.37], [6.72, 7.78, 24.68], [8.96, 3.22, 0.0], [11.2, 5.03, 1.37], [11.2, 5.03, 24.68], [8.96, 5.97, 0.0], [11.2, 7.78, 1.37], [11.2, 7.78, 24.68], [0.01, 1.38, 2.62], [2.24, 0.46, 3.94], [0.0, 2.3, 5.2], [2.25, 1.38, 6.54], [0.0, 0.48, 7.78], [1.72, 2.48, 9.18], [-0.0, 0.49, 10.56], [2.25, 1.39, 11.79], [0.0, 2.31, 13.13], [2.24, 0.47, 14.4], [0.01, 1.38, 15.71], [2.24, 2.29, 16.99], [0.0, 0.46, 18.28], [2.24, 1.38, 19.57], [0.0, 2.29, 20.86], [2.24, 0.45, 22.13], [-0.0, 1.38, 23.43], [4.48, 1.38, 2.62], [6.73, 0.45, 3.91], [4.48, 2.28, 5.2], [6.75, 1.38, 6.47], [4.66, 0.29, 7.59], [6.65, 2.26, 9.16], [4.66, 0.31, 10.75], [6.76, -1.39, 11.84], [4.48, 2.29, 13.13], [6.73, 0.46, 14.43], [4.48, 1.38, 15.71], [6.72, 2.29, 16.99], [4.48, 0.47, 18.28], [6.72, 1.38, 19.57], [4.48, 2.29, 20.86], [6.72, 0.45, 22.13], [4.48, 1.38, 23.43], [4.48, 4.12, 2.63], [6.72, 3.2, 3.92], [4.48, 5.04, 5.19], [6.68, 4.14, 6.48], [4.46, 3.29, 7.71], [6.67, 5.03, 9.16], [4.46, 3.3, 10.62], [6.68, 4.15, 11.85], [4.48, 5.06, 13.14], [6.72, 3.22, 14.42], [4.48, 4.12, 15.7], [6.72, 5.04, 16.99], [4.48, 3.21, 18.28], [6.72, 4.12, 19.57], [4.48, 5.03, 20.86], [6.72, 3.2, 22.13], [4.48, 4.13, 23.43], [4.48, 6.87, 2.62], [6.72, 5.95, 3.92], [4.49, 7.79, 5.2], [6.72, 6.87, 6.52], [4.48, 5.99, 7.78], [6.74, 7.81, 9.16], [4.48, 6.0, 10.54], [6.73, 6.89, 11.82], [4.5, 7.8, 13.13], [6.72, 5.96, 14.41], [4.49, 6.87, 15.7], [6.72, 7.78, 16.99], [4.48, 5.95, 18.28], [6.72, 6.86, 19.57], [4.48, 7.78, 20.86], [6.72, 5.94, 22.14], [4.48, 6.87, 23.43], [8.96, 4.12, 2.62], [11.2, 3.2, 3.94], [8.95, 5.04, 5.18], [11.17, 4.12, 6.51], [8.8, 3.27, 7.74], [11.18, 5.11, 9.16], [8.8, 3.29, 10.59], [6.75, 1.4, 11.86], [8.96, 5.05, 13.14], [11.21, 3.21, 14.4], [8.96, 4.12, 15.71], [11.21, 5.04, 16.99], [8.96, 3.21, 18.28], [11.2, 4.12, 19.57], [8.96, 5.03, 20.86], [11.2, 3.2, 22.13], [8.96, 4.13, 23.43], [8.96, 6.87, 2.61], [11.21, 5.94, 3.92], [8.97, 7.75, 5.13], [11.24, 6.83, 6.49], [8.95, 5.93, 7.78], [11.28, 7.76, 9.17], [8.95, 5.94, 10.55], [11.18, 4.13, 11.82], [8.97, 7.76, 13.2], [11.21, 5.95, 14.42], [8.96, 6.87, 15.72], [11.21, 7.78, 17.0], [8.96, 5.95, 18.29], [11.2, 6.86, 19.57], [8.96, 7.78, 20.86], [11.2, 5.94, 22.14], [8.96, 6.87, 23.43], [12.7, 1.58, 9.17]], "top_of_the_easiest_route_A": [[0.0, 0.48, 0.0], [2.24, 2.29, 1.37], [2.24, 2.29, 24.68], [4.48, 0.48, 0.0], [6.72, 2.29, 1.37], [6.72, 2.29, 24.68], [4.48, 3.22, 0.0], [6.72, 5.03, 1.37], [6.72, 5.03, 24.68], [4.48, 5.97, 0.0], [6.72, 7.78, 1.37], [6.72, 7.78, 24.68], [8.96, 3.22, 0.0], [11.2, 5.03, 1.37], [11.2, 5.03, 24.68], [8.96, 5.97, 0.0], [11.2, 7.78, 1.37], [11.2, 7.78, 24.68], [-0.0, 1.35, 2.62], [2.23, 0.41, 3.92], [-0.01, 2.22, 5.2], [2.22, 1.29, 6.49], [-0.01, 0.32, 7.77], [2.22, 2.19, 9.05], [0.09, 0.86, 10.46], [2.29, 1.61, 11.78], [0.08, 2.5, 13.16], [2.29, 0.64, 14.4], [0.04, 1.51, 15.72], [2.28, 2.42, 16.98], [0.03, 0.56, 18.28], [2.26, 1.45, 19.57], [0.02, 2.35, 20.86], [2.25, 0.49, 22.14], [0.0, 1.4, 23.43], [4.47, 1.35, 2.62], [6.71, 0.41, 3.91], [4.47, 2.22, 5.19], [6.71, 1.28, 6.47], [4.46, 0.35, 7.78], [6.74, 2.14, 8.97], [4.48, 0.66, 10.52], [6.72, -1.22, 11.81], [4.52, 2.49, 13.1], [6.76, 0.59, 14.48], [4.51, 1.52, 15.7], [6.75, 2.41, 16.99], [4.5, 0.56, 18.28], [6.74, 1.45, 19.57], [4.5, 2.35, 20.86], [6.73, 0.49, 22.14], [4.49, 1.4, 23.43], [4.48, 4.1, 2.62], [6.72, 3.15, 3.92], [4.47, 4.97, 5.2], [6.71, 4.04, 6.48], [4.44, 3.09, 7.7], [6.71, 4.95, 9.09], [4.13, 3.97, 10.17], [6.77, 4.43, 11.91], [4.49, 5.25, 13.1], [6.77, 3.36, 14.42], [4.52, 4.27, 15.69], [6.75, 5.15, 16.98], [4.51, 3.31, 18.28], [6.74, 4.2, 19.57], [4.5, 5.09, 20.86], [6.73, 3.24, 22.14], [4.49, 4.15, 23.43], [4.48, 6.84, 2.62], [6.71, 5.9, 3.92], [4.47, 7.71, 5.2], [6.7, 6.78, 6.49], [4.46, 5.84, 7.76], [6.72, 7.68, 9.07], [4.48, 6.48, 10.44], [6.75, 7.11, 11.81], [4.56, 7.95, 13.13], [6.75, 6.13, 14.42], [4.52, 7.0, 15.7], [6.75, 7.9, 16.99], [4.51, 6.05, 18.28], [6.74, 6.94, 19.57], [4.5, 7.84, 20.86], [6.73, 5.98, 22.14], [4.49, 6.89, 23.43], [8.96, 4.1, 2.62], [11.19, 3.15, 3.91], [8.95, 4.97, 5.2], [11.17, 4.04, 6.47], [8.95, 3.08, 7.78], [11.06, 4.99, 9.05], [8.94, 3.51, 10.53], [7.02, 1.33, 11.99], [8.98, 5.25, 13.15], [11.24, 3.37, 14.42], [9.0, 4.27, 15.71], [11.23, 5.15, 16.99], [8.99, 3.31, 18.28], [11.22, 4.2, 19.57], [8.98, 5.09, 20.86], [11.21, 3.24, 22.14], [8.97, 4.15, 23.43], [8.96, 6.84, 2.62], [11.19, 5.9, 3.92], [8.95, 7.71, 5.2], [11.18, 6.78, 6.49], [8.91, 5.84, 7.78], [11.19, 7.68, 9.09], [8.93, 6.21, 10.52], [11.14, 4.34, 11.84], [9.0, 7.97, 13.12], [11.24, 6.11, 14.42], [8.99, 7.01, 15.71], [11.23, 7.9, 17.0], [8.99, 6.05, 18.28], [11.22, 6.94, 19.57], [8.98, 7.84, 20.86], [11.21, 5.98, 22.14], [8.97, 6.89, 23.43], [14.61, 2.65, 10.96]]}, "notes_on_the_results": {"doubts": ["For P in place of W, with one W vacancy, at the boundary: in this narrow cell it can travel through its periodic image, by a closed row of displaced atoms or by leaving a part of itself behind, which is no lone defect's route. Such forms, and the hops whose proposed paths do so, were set aside, though one such form lies 0.05 eV lower in r²SCAN, at the relaxations' settings. "]}, "run_times": ["search for forms and paths on the learned potential PET-MAD, 45 runs (119 to 129 atoms): 3 to 1,844 s each on 8 vCPUs (AMD EPYC, Intel Xeon).", "search for forms and paths on the learned potential PET-MAD, 3 runs (119 to 121 atoms): 914 to 6,565 s each on 16 vCPUs (AMD EPYC).", "force constants on the learned potential PET-MAD, from which DFT's optimiser starts, 25 runs (119 to 121 atoms): 28 to 141 s each on 8 vCPUs (AMD EPYC, Intel Xeon).", "r²SCAN relaxations of forms, paths and saddles in the DFT code, 37 runs (119 to 121 atoms): 11 to 190 s each on one H100.", "r²SCAN single point, with a search for lower electronic states, in the DFT code, 21 runs (119 to 129 atoms): 26 to 40 s each on one H100.", "PBEsol stresses of the perfect crystal, for its lattice, in the DFT code (1 atoms): 4 s on 16 vCPUs (AMD EPYC).", "PBEsol single point, with a search for lower electronic states, in the DFT code, 14 runs (119 to 129 atoms): 13 to 29 s each on one H100.", "RPBE stresses of the perfect crystal, for its lattice, in the DFT code (1 atoms): 5 s on 16 vCPUs (AMD EPYC).", "RPBE single point, with a search for lower electronic states, in the DFT code, 14 runs (119 to 129 atoms): 13 to 26 s each on one H100.", "r²SCAN single point, with a search for lower electronic states, in the DFT code, 2 runs (120 to 128 atoms): 241 to 387 s each on 16 vCPUs (AMD EPYC).", "PBEsol single point, with a search for lower electronic states, in the DFT code, 2 runs (120 to 128 atoms): 88 to 232 s each on 16 vCPUs (AMD EPYC).", "RPBE single point, with a search for lower electronic states, in the DFT code, 2 runs (120 to 128 atoms): 81 to 228 s each on 16 vCPUs (AMD EPYC).", "r²SCAN relaxations of forms, paths and saddles in the DFT code, 9 runs (127 to 129 atoms): 215 to 1,447 s each on 8 vCPUs (AMD EPYC 9755)."]}